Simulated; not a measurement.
{"formula": "CaLaAgSi3", "space_group": "Fmmm", "property": "electric field gradients and quadrupole couplings", "method": {"name": "r²SCAN", "program": "dft", "known_error": "In our tests on 74 crystals, 83 quadrupole couplings of various elements lay typically 10% from the measured ones, and within 25% four times in five, though small ones can be far off."}, "notes": ["The gradients are for atoms at rest. Vzz is the tensor's principal value of largest size. A coupling is the size of eQVzz/h, for the isotope's tabulated quadrupole moment Q (Stone, IAEA, INDC(NDS)-0833, 2021). A site's number counts its element's sites in the structure's order."], "caution": "Some of these results are doubtful; see the notes after them.", "values": {"sites": {"Ca": {"Vzz_1e21_V_per_m2": -0.89, "asymmetry": 0.27, "isotope": "43Ca", "quadrupole_coupling_size_MHz": 0.88, "highest_NQR_line_MHz": 0.187}, "La": {"Vzz_1e21_V_per_m2": -1.51, "asymmetry": 0.4, "Vzz_axis": "along a", "isotope": "139La", "quadrupole_coupling_size_MHz": 7.53, "highest_NQR_line_MHz": 1.59}, "Ag": {"Vzz_1e21_V_per_m2": 8.59, "asymmetry": 0.44}, "Si1": {"Vzz_1e21_V_per_m2": 1.53, "asymmetry": 0.87}, "Si2": {"Vzz_1e21_V_per_m2": 1.71, "asymmetry": 0.15}}}, "structure": {"cell": {"a": 8.412, "b": 8.799, "c": 14.376}, "sites": [["Ca", "8h", 0, 0.2452, 0], ["La", "8f", 0.25, 0.25, 0.25], ["Ag", "8i", 0, 0, 0.3385], ["Si", "8i", 0, 0, 0.1644], ["Si", "16n", 0.2431, 0, 0.0817]], "relaxed_in": "r²SCAN", "starting_structure": "a calculated one from the Open Quantum Materials Database"}, "ground_state": {"method": "r²SCAN", "program": "dft", "energy_above_hull_meV_per_atom": 37, "magnetic_order": "none"}, "notes_on_the_results": {"notes": ["At Ca, Ag, Si1 and Si2, a coarser mesh of k-points may change the gradient by up to a quarter, or by 0.04 × 10²¹ V/m² where it is small.", "Where the asymmetry is near 1, Vzz's sign and axis say little.", "The remaining notes are on the crystal's structure and ground state.", "The crystal lies 37 meV per atom above another structure of this formula, one from OQMD in space group Fmmm too but with its atoms arranged differently."]}, "run_times": {"this_property": ["r²SCAN single point with electric field gradients, 2 runs (12 atoms): 8 s (768 k-points) and 10 s (360 k-points) on 16 vCPUs (AMD EPYC)."]}}